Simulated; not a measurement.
{"formula": "NpRhIr2B2", "space_group": "Cmmm", "property": "Mössbauer parameters", "of": {"nucleus": "237Np"}, "method": {"name": "r²SCAN", "program": "dft", "known_error": "In our tests its isomer shifts missed 6 measured ones by 6 mm/s on average, of a range of 92."}, "notes": ["The parameters are for atoms at rest. They are calculated with harder PAW data than usual. Velocities are for the γ ray of 59.54 keV. The coupling is eQVzz, for the ground level's tabulated quadrupole moment Q of +3886 mb (Stone, IAEA, INDC(NDS)-0833, 2021).", "The isomer shift is against NpAl₂, from the density at the nucleus by a straight line that is fitted to the measured shifts of 6 sites. So few sites, of which only one is in a metal, make the known error itself unsure. The one of Np(VI) was missed by 16 mm/s when it was left out of the fit. We haven't compared this nucleus's calculated couplings with measured ones.", "Spin–orbit coupling is left out, which can move the gradients at and beside Np and Ir. In our tests it moved some heavy elements' by next to nothing, and Bi's in Bi₂Se₃ by over half.", "The gradients are those of the magnetic state, whose order, uneven filling of the orbitals or slight distortion can give a site a gradient or an asymmetry that the structure's symmetry forbids.", "The remaining notes are on the crystal's structure and ground state.", "A partly filled 5f shell has several states in r²SCAN, and a calculation can end in one that is up to 0.1 eV per atom above the lowest, with another gap and another ranking of the magnetic orders. In our tests, r²SCAN's volumes for metals with moments on uranium, plutonium or americium ran from 6% too small to 15% too large.", "The ground state's moments on neptunium are the spins alone, without the orbital moments that spin–orbit coupling brings. The real moments on neptunium, and their order, may be quite different, and in many such metals they vanish.", "DFT can miss strong correlation in the 5f bands of neptunium, so the real states at the Fermi level may be quite different.", "r²SCAN can give a metal moments that are too large, or that the real one lacks, and can choose the wrong order."], "caution": "The crystal's structure or ground state is in some doubt; see the notes after the results.", "structure": {"cell": {"a": 5.518, "b": 9.505, "c": 3.075}, "sites": [["Np", "2a", 0, 0, 0], ["Rh", "2c", 0.5, 0, 0.5], ["Ir", "4f", 0.25, 0.25, 0.5], ["B", "4i", 0, 0.3337, 0]], "relaxed_in": "r²SCAN", "starting_structure": "a guess, made by putting other elements into another crystal's structure, and relaxing or resizing it with learned potentials"}, "values": {"sites": {"Np": {"isomer_shift_mm_per_s": 3, "quadrupole_coupling_mm_per_s": null}}}, "ground_state": {"method": "r²SCAN", "program": "dft", "energy_above_hull_meV_per_atom": 0, "magnetic_order": "ferromagnetic", "kind_of_order_is_decided_in_this_method": false}, "notes_on_the_results": {"notes": ["At Np the calculation gives a quadrupole coupling eQVzz of +118.33 mm/s, from Vzz = +60.5 along c (towards a neighbouring Np) and η = 0.04, with Vzz in 10²¹ V/m².", "No quadrupole coupling is given as a value, since the f shell may be partly filled, and this calculation can't be relied on for which of its orbitals are filled.", "No hyperfine field is given, since at Np it usually comes mostly from the 5f electrons' orbital moment, which needs spin–orbit coupling.", "The remaining notes are on the crystal's structure and ground state.", "The magnetic order is undecided, since the lowest states are too close to rank with confidence."]}, "run_times": {"this_property": ["r²SCAN single point with electric field gradients, 2 runs (6 atoms, spin-polarised, 800 eV cutoff): 49 s (2,304 k-points) and 1.9 min (4,860 k-points) on 16 vCPUs (AMD EPYC)."]}}